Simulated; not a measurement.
{"formula": "C11H11AgN2O3S", "space_group": "P-1", "property": "band gap under pressure", "method": {"name": "r²SCAN+rVV10, from cells of slightly less and more volume with the shape and atoms relaxed, at 0 K", "program": "dft", "known_error": "In our tests of r²SCAN on nine mostly stiff crystals without moments, the gap's dE/d ln V was on average 1.0 eV from the measured one and its dE/dP 7 meV per GPa, though a soft crystal's error per GPa can be many times that."}, "notes": ["Its molecules, chains or layers are only weakly bound to one another, so the modulus, and any slope per GPa, is rough.", "The remaining notes are on the crystal's structure and ground state.", "r²SCAN+rVV10 puts Cu's and Ag's filled d levels too high, so such a compound's gap is typically 0.6 to 1.1 eV too narrow, and can close."], "structure": {"cell": {"a": 7.074, "b": 7.975, "c": 11.399, "alpha": 82.15, "beta": 75.5, "gamma": 64.84}, "sites": [["Ag", "2i", 0.0227, 0.1187, 0.3788], ["C", "2i", 0.0065, 0.5998, 0.828], ["C", "2i", 0.0292, 0.5128, 0.2388], ["C", "2i", 0.1131, 0.1713, 0.0097], ["C", "2i", 0.1561, 0.2909, 0.0807], ["C", "2i", 0.2306, 0.516, 0.2163], ["C", "2i", 0.2985, 0.9768, 0.7027], ["C", "2i", 0.3565, 0.2962, 0.0591], ["C", "2i", 0.3412, 0.2356, 0.4445], ["C", "2i", 0.3945, 0.407, 0.1268], ["C", "2i", 0.4658, 0.7564, 0.5582], ["C", "2i", 0.4911, 0.9856, 0.6995], ["O", "2i", 0.1319, 0.6861, 0.4155], ["O", "2i", 0.2102, 0.8461, 0.2237], ["O", "2i", 0.4997, 0.5897, 0.2979], ["N", "2i", 0.2857, 0.8653, 0.6302], ["N", "2i", 0.3298, 0.1182, 0.3761], ["H", "2i", 0.0355, 0.7517, 1.0221], ["H", "2i", 0.1003, 0.4025, 0.6921], ["H", "2i", 0.2434, 0.1178, 0.9313], ["H", "2i", 0.1659, 0.5965, 0.8109], ["H", "2i", 0.1505, 0.0622, 0.7614], ["H", "2i", 0.0997, 0.0525, 0.0657], ["H", "2i", 0.1936, 0.3218, 0.5028], ["H", "2i", 0.4845, 0.2148, -0.0125], ["H", "2i", 0.4553, 0.6663, 0.4994], ["H", "2i", 0.4495, 0.5893, 0.8908], ["H", "2i", 0.5036, 0.0794, 0.7547], ["S", "2i", 0.2733, 0.6701, 0.2949]], "relaxed_in": "r²SCAN+rVV10", "starting_structure": "a measured one from the Crystallography Open Database"}, "values": {"gap_slope_with_pressure_meV_per_GPa": -90.8, "gap_slope_with_log_volume_eV": 1.5, "least_direct_gap_slope_with_log_volume_eV": 1.5, "hydrostatic_bulk_modulus_GPa": 16.5}, "ground_state": {"method": "r²SCAN+rVV10", "program": "dft", "energy_above_hull_meV_per_atom": 245, "band_gap_eV": 1.47, "magnetic_order": "none"}, "notes_on_the_results": {"notes": ["With 2% less and more volume (steps of 0.02 in ln V), and the shape and atoms relaxed, the pressure changes by +0.36 and −0.30 GPa, which is a bulk modulus of 16.5 GPa. Each 1% of volume changes a by 0.08%, b by 0.41% and c by 0.32%, and the angles too.", "The r²SCAN+rVV10 gap changes by −30 meV when squeezed and by +30 meV when stretched, so dE/d ln V is 1.50 eV and dE/dP is −90.8 meV per GPa.", "The gap stays direct, so the least direct gap has nearly the same slope.", "The remaining notes are on the crystal's structure and ground state.", "Its volume ends 7% smaller than in the measured structure from which it began. The calculation leaves out thermal and zero-point expansion."]}, "run_times": {"this_property": ["r²SCAN+rVV10 relaxation in a fixed cell, 11 runs (58 atoms, 80 k-points): from 33 s (1 step) to 2.7 min (12 steps) on 16 vCPUs, summing to 16 min.", "r²SCAN+rVV10 single point with band energies, 3 runs (58 atoms, 24 k-points, bands at 20 k-points): 14 to 20 s each on 16 vCPUs, summing to 51 s.", "Together these used 4.5 vCPU-hours."]}}